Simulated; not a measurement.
{"formula": "C28H22Ag2Cl2O8", "space_group": "P-1", "property": "spin–orbit splittings at the band edges", "method": {"name": "r²SCAN with spin–orbit coupling", "program": "dft", "known_error": "In our tests on 11 semiconductors with no atom heavier than tellurium, r²SCAN's split-off energies were typically 5% under the measured ones (in Carrier and Wei, arXiv:cond-mat/0403409), while its gaps are usually too narrow, and its spin splittings have had only one test against measurement (Sakano et al., arXiv:1205.3005)."}, "notes": ["The bands, and so the gap, were made self-consistent with spin–orbit coupling, with no atom moved.", "The crystal has an inversion, which with time reversal keeps every level twofold, so no band's spins are split.", "Coordinates of k are in the reciprocal axes of the conventional cell.", "The remaining notes are on the crystal's structure and ground state.", "r²SCAN+rVV10 puts Cu's and Ag's filled d levels too high, so such a compound's gap is typically 0.6 to 1.1 eV too narrow, and can close."], "values": {"r²SCAN_gap_without_the_coupling_eV": 2.05, "r²SCAN_gap_with_the_coupling_eV": 2.05, "valence_top_at": "zone-boundary point k = (0.5, −0.5, 0)", "conduction_bottom_at": "zone-boundary point k = (0.5, −0.5, 0)", "valence_spin_splitting_meV": 0, "valence_spin_splitting_coefficient_α_eV_Å": 0, "conduction_spin_splitting_meV": 0, "conduction_spin_splitting_coefficient_α_eV_Å": 0}, "structure": {"cell": {"a": 7.929, "b": 8.729, "c": 10.233, "alpha": 108.53, "beta": 94.05, "gamma": 110.65}, "sites": [["Ag", "2i", 0.0858, 0.2518, 0.1389], ["H", "2i", 0.1018, 0.248, 0.5115], ["H", "2i", 0.0919, 0.5327, 0.7595], ["H", "2i", 0.1591, 0.4792, 0.407], ["H", "2i", 0.208, 0.9876, 0.5464], ["H", "2i", 0.2435, 0.5427, 0.0491], ["H", "2i", 0.3497, 0.3015, 0.9766], ["H", "2i", 0.3394, 0.7546, 0.296], ["H", "2i", 0.3596, 0.5269, 0.5984], ["H", "2i", 0.3528, 0.0643, 0.9604], ["H", "2i", 0.4582, 1.0012, 0.7159], ["H", "2i", 0.4521, 0.277, 0.5298], ["C", "2i", 0.0275, 0.3675, 0.3743], ["C", "2i", 0.0062, 0.7589, 0.5637], ["C", "2i", 0.1143, 0.6391, 0.7206], ["C", "2i", 0.1808, 0.8909, 0.5959], ["C", "2i", 0.2903, 0.7751, 0.7551], ["C", "2i", 0.3212, 0.8991, 0.6911], ["C", "2i", 0.3251, 0.5238, 0.1276], ["C", "2i", 0.382, 0.3837, 0.0872], ["C", "2i", 0.3846, 0.647, 0.2658], ["C", "2i", 0.4465, 0.5128, 0.6763], ["C", "2i", 0.4429, 0.7848, 0.854], ["C", "2i", 0.4722, 0.0717, 0.0248], ["C", "2i", 0.4999, 0.3717, 0.6374], ["C", "2i", 0.4973, 0.3618, 0.186], ["O", "2i", -0.0289, 0.9566, 0.1244], ["O", "2i", 0.0682, 0.2391, 0.7536], ["O", "2i", 0.1243, 0.7633, 0.0792], ["O", "2i", 0.2187, 1.0032, 0.2984], ["Cl", "2i", 0.0635, 0.8705, 0.1901]], "relaxed_in": "r²SCAN+rVV10", "starting_structure": "a measured one from the Crystallography Open Database"}, "ground_state": {"method": "r²SCAN+rVV10", "program": "dft", "energy_above_hull_meV_per_atom": 490, "magnetic_order": "none"}, "notes_on_the_results": {"notes": ["Without the coupling, neither edge is a threefold level that lies clear of the other bands, so no split-off energy is given.", "The remaining notes are on the crystal's structure and ground state.", "Its volume ends 6% smaller than in the measured structure from which it began. The calculation leaves out thermal and zero-point expansion."]}, "run_times": {"this_property": ["r²SCAN single point, 2 runs (62 atoms): 7 s (18 k-points) and 37 s (72 k-points) on 16 vCPUs (AMD EPYC).", "r²SCAN single point with band energies, 2 runs (62 atoms, 18 k-points): 22 s (bands at 38 k-points) and 33 s (bands at 95 k-points) on 16 vCPUs (AMD EPYC).", "r²SCAN+SOC single point with band energies (62 atoms, 18 k-points, with a search for the band edges over many further k-points): 29 s on 16 vCPUs (AMD EPYC).", "Together these used 34 vCPU-minutes."]}}